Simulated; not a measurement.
{"step": "SiCl2I* → SiClI* + Cl*", "face": "tetragonal MoSi₂(110)", "about": "Part of a network of reactions for the thermal atomic layer deposition of MoSi2 on itself. The slab was cut from the crystal at rev-vdW-DF2's lattice (a = 3.215, c = 7.867 Å), and is 6.8 Å thick, with its lowest 50% of atoms held and Mo and Si outermost. In rev-vdW-DF2 its surface energy is 8% above that of the lowest face that was tried, (112), at chemical potentials midway between those of the film's equilibria with its two neighbouring solids. In rev-vdW-DF2's tests of this slab with Cl, CO and an adatom, a finer k-mesh than the energies' moved an energy of adsorption by up to 0.005 eV (0.2%), a wider cell (where the site was the same) by 0.007 eV (0.3%), and more held layers by 0.04 eV (2.1%), where the percentages are of those energies' mean size. The film is taken to be this form of the crystal, though it may grow in another, or be amorphous.", "method": "Plane-wave PAW DFT in our DFT code. rev-vdW-DF2 made the structures and vibrations, from starts that learned potentials proposed, and r²SCAN+rVV10, optB88-vdW and RPBE are single points on those structures. optB88-vdW is close kin to rev-vdW-DF2, so their agreement shows little, and RPBE has no dispersion, so it binds large fragments too weakly. A star marks what is adsorbed. Each fragment is alone in its cell on a clean face, where a film that grows is crowded and rough. Energies are electronic, with no zero-point energy unless they say so. The slab is Mo28Si56, with its lowest 42 atoms held, in a cell of 1.25 nm² by 25 Å, with a dipole correction. Its k-mesh is 2×2 shifted for structures and 3×3 for energies, which are extrapolated from a Gaussian smearing of 0.2 eV. Each energy had a search for lower electronic states. rev-vdW-DF2's also tested for a magnet, and the other methods have spin only where it found one. Wavenumbers are with the slab held still, so by the reduced mass the stretch of a bond to one of its atoms is too low, by up to about half where that atom is much the lighter. Reactants and products are each at their lowest found, and apart, from runs that aren't among those timed here. Atoms count as bonded within 1.22 times the sum of their covalent radii plus 0.1 Å, and hollows of different stacking aren't told apart.", "search": "The learned potential PET-MAD began 18 scans and 40 guesses with the bonds half made, and refined the lowest, which it also tried at 24 other places. Another learned potential climbed from 32 copies of the lowest tops. DFT tried 2 of the lowest paths, and a lower one may exist. Moves between sites and conformers are taken to be faster than the step. One calculator jumped between all these structures, which is the likely cause of any warning on its trajectory's energy.", "known_errors": ["Against 15 barriers of small molecules on Ru, Rh, Ir and NiAl, derived from measurements (three are those of functionals that match molecular beams, one of them RPBE), the mean absolute error was 0.41 eV (46% of the mean size) in rev-vdW-DF2, 0.50 (55%) in r²SCAN+rVV10, 0.35 (39%) in optB88-vdW and 0.16 (18%) in RPBE. On average rev-vdW-DF2 put the 7 from the gas 0.56 eV (77%) too low, the 5 splittings on the surface 0.29 eV (31%) too low and the 3 recombinations 0.28 eV (22%) too high. In rev-vdW-DF2, 29 differences between them of over 0.2 eV (0.87 on average) were 58% off, and 86% had the right sign. So rev-vdW-DF2 missed our pass mark (0.2 eV and 25%, with differences under 50% off and 85% right in sign). RPBE met it. Trends between faces are barely tested. No measured case had a halogen, a precursor or a large ligand, or was on Mo or a silicide.", "A random 162 steps were searched again on PET-MAD alone, about three times as hard and from another seed. In rev-vdW-DF2 its top was over 0.1 eV lower (about 14% of a typical barrier) in 24, and that much higher in 11. Only 10 of the lower ones were converged saddles that lead to the products, and those were at most 0.5 eV lower.", "As a test of the program alone, VASP made r²SCAN+rVV10 single points on the same structures for 1099 steps of smaller fragments without spin. Its barriers differed from our DFT code's by a mean 0.004 eV (0.6% of their mean size), and by at most 0.03."], "outcome": "The top is a saddle that was converged on DFT's forces, with a negative curvature along its mode. DFT relaxations from its two sides gave the structures before and after it. Those could stop at 0.05 eV/Å, so either may be a shelf and no true minimum.", "top_above_the_reactants_eV": {"rev-vdW-DF2": 0.08, "r²SCAN+rVV10": 0.12, "optB88-vdW": 0.07, "RPBE": 0.09, "range": "0.05 eV, of values near zero (0.05 eV without RPBE)"}, "reaction_energy_eV": {"rev-vdW-DF2": -0.22, "r²SCAN+rVV10": -0.16, "optB88-vdW": -0.26, "RPBE": -0.13, "range": "0.13 eV, 68% of their mean size (0.10 eV without RPBE)", "signs": "agree"}, "rates": {"about": "By transition-state theory, at kT/h over the highest in free energy of the top and the two sides, with no tunnelling, diffusion or count of equivalent paths. Where two fragments meet, a constant is per site, and is to be multiplied by both coverages. The adsorbate's atoms vibrate harmonically on a rigid slab, with imaginary modes and those under 50 cm⁻¹ raised to that, which understates the entropy of what is loosely bound.", "°C": [200, 300, 400], "forward": {"rev-vdW-DF2_zero_point_change_to_the_top_eV": -0.01, "rev-vdW-DF2_prefactor_over_the_top_at_300_°C_per_s": "4.3e+12", "log10_rate_constant_per_s": {"rev-vdW-DF2": [11.8, 12.0, 12.1], "r²SCAN+rVV10": [11.4, 11.6, 11.8], "optB88-vdW": [12.0, 12.1, 12.2], "RPBE": [11.8, 11.9, 12.0], "range": [0.6, 0.5, 0.4], "range_without_RPBE": [0.6, 0.5, 0.4]}}, "backward": {"rev-vdW-DF2_zero_point_change_to_the_top_eV": 0.0, "rev-vdW-DF2_prefactor_over_the_top_at_300_°C_per_s": "2.9e+12", "log10_rate_constant_per_s": {"rev-vdW-DF2": [9.2, 9.8, 10.2], "r²SCAN+rVV10": [9.4, 9.9, 10.3], "optB88-vdW": [9.0, 9.6, 10.0], "RPBE": [10.2, 10.6, 10.8], "range": [1.2, 1.0, 0.8], "range_without_RPBE": [0.4, 0.3, 0.3]}}}, "in_rev-vdW-DF2": {"apart": {"SiCl2I*": "Cl to 1 Mo; Si to 1 Mo and 1 Si; I to 1 Mo", "Cl*": "Cl to 1 Mo", "SiClI*": "Cl to 1 Mo; Si to 1 Mo and 2 Si; I to 1 Mo"}, "along_the_path": {"before": {"eV_against_the_top_on_the_structures_mesh": -0.06, "parting_Cl1–Si2_Å": 2.39, "bonded": "Cl to 1 Mo; Si to 1 Mo and 1 Si; I to 1 Mo"}, "top": {"eV_against_the_top_on_the_structures_mesh": 0.0, "parting_Cl1–Si2_Å": 3.17, "bonded": "Cl to 1 Mo; Si to 1 Mo and 1 Si; I to 1 Mo"}, "after": {"eV_against_the_top_on_the_structures_mesh": -0.01, "parting_Cl1–Si2_Å": 3.69, "bonded": "Cl to 1 Mo; Si to 1 Mo and 1 Si; I to 1 Mo"}}, "at_the_top": {"bonds_to_the_slab_Å": {"Cl1–Mo(s)": [2.46], "Si2–Mo(s)": [2.41], "Si2–Si(s)": [2.85], "I4–Mo(s)": [2.87]}, "own_bonds_Å": {"Si2–Cl3": 2.08, "Si2–I4": 2.7}, "bader_charge_e": -0.69, "bader_charges_e": {"Cl1": -0.58, "Si2": 0.93, "Cl3": -0.72, "I4": -0.31}, "work_function_eV": {"clean": 4.45, "with_it": 4.89}, "d_band_centre_of_the_bonded_atoms_when_clean_eV": -0.11, "largest_move_of_a_slab_atom_Å": 0.16, "wavenumbers_cm-1": "27i 39 47 61 90 101 108 154 155 242 259 525", "structure_Å": "Cl1 0.00 0.00 2.35; Si2 3.14 0.41 2.18; Cl3 3.14 1.11 4.13; I4 2.98 -2.24 2.69; Mo(s) -0.63 -0.12 -0.02; Si(s) 1.88 -0.66 -0.15; Mo(s) 3.58 1.26 -0.03; Mo(s) 2.78 -3.06 -0.06"}}, "run_times": ["a search for a fragment's poses with the learned potential PET-MAD (88 atoms): 556 s on 16 vCPUs (Intel Xeon).", "a search for a step's saddles with the learned potential PET-MAD (88 atoms): 1,773 s on 16 vCPUs (AMD EPYC).", "rev-vdW-DF2 search for a saddle and its ends in our DFT code, with the learned potential PET-MAD choosing the steps, 2 runs (88 atoms): 415 to 505 s each on 16 vCPUs (AMD EPYC, Intel Xeon).", "rev-vdW-DF2 relaxation of a slab in our DFT code (84 atoms): 23 s on 16 vCPUs (AMD EPYC).", "rev-vdW-DF2 single point on a slab in our DFT code, with a search for lower electronic states, 3 runs (84 to 88 atoms): 23 to 740 s each on 16 vCPUs (AMD EPYC, Intel Xeon).", "r²SCAN+rVV10 single point on a slab in our DFT code, with a search for lower electronic states, 2 runs (84 to 88 atoms): 89 to 148 s each on 16 vCPUs (AMD EPYC).", "optB88-vdW single point on a slab in our DFT code, with a search for lower electronic states, 2 runs (84 to 88 atoms): 34 to 223 s each on 16 vCPUs (AMD EPYC, Intel Xeon).", "RPBE single point on a slab in our DFT code, with a search for lower electronic states, 2 runs (84 to 88 atoms): 37 to 133 s each on 16 vCPUs (AMD EPYC, Intel Xeon).", "searches for saddles and their ends with a learned potential, and not DFT (88 atoms): 27 s on one shared H100.", "rev-vdW-DF2 force constants of an adsorbate by finite differences in our DFT code (88 atoms): 253 s on 16 vCPUs (AMD EPYC)."]}